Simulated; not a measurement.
{"formula": "SrAgBiF6", "space_group": "P4_2nm", "property": "band gap", "method": {"name": "HSE06, without phonons or spin–orbit coupling, but for the values that name the coupling", "program": "dft", "known_error": "In our tests on 56 compounds of Tl, Pb or Bi, HSE06 without spin–orbit coupling missed the measured gap by 0.5 eV on average, and was usually too wide."}, "notes": ["HSE06's band edges were sought on its k-mesh, at points where the ground state's bands lie at or near their edges, and where its own levels pointed to a narrower gap. So a place that symmetry doesn't fix is usually taken from those bands, and is only rough.", "The change that spin–orbit coupling makes to the gap is from HSE06 made self-consistent with it.", "In our tests on 16 gaps under 4 eV, HSE06 with the coupling was 0.2 eV narrower than measured on average, and it can be 1 eV narrower in an ionic crystal.", "Coordinates of k are in the reciprocal axes of the conventional cell."], "values": {"band_gap_eV": 5.09, "gap_type": "indirect", "valence_top_at": "A", "conduction_bottom_at": "near k = (0.5, 0.06, 0.5)", "least_direct_gap_eV": 5.22, "least_direct_gap_at": "near k = (0.5, 0.1, 0.5)", "band_gap_with_spin_orbit_eV": 4.46, "least_direct_gap_with_spin_orbit_eV": 4.52}, "structure": {"cell": {"a": 5.406, "c": 11.425}, "sites": [["Ag", "2a", 0, 0, 0], ["Sr", "2a", 0, 0, 0.3338], ["Bi", "2a", 0, 0, 0.664], ["F", "4c", 0.1889, 0.1889, 0.5061], ["F", "4c", 0.1871, 0.1871, 0.8155], ["F", "4c", 0.2047, 0.2047, 0.1731]], "relaxed_in": "r²SCAN", "starting_structure": "a calculated one from the Alexandria database"}, "ground_state": {"method": "r²SCAN", "program": "dft", "energy_above_hull_meV_per_atom": 107, "band_gap_eV": 3.77, "band_gap_with_spin_orbit_eV": 3.18, "magnetic_order": "none"}, "run_times": {"this_property": ["HSE06 single point with band energies, 2 runs (18 atoms): 30 s (18 k-points, bands at 4 k-points) and 45 s (16 k-points, bands at 5 k-points) on 16 vCPUs (AMD EPYC).", "HSE06+SOC single point with band energies (18 atoms, 18 k-points, bands at 4 k-points): 2.6 min on 32 vCPUs (AMD EPYC).", "Together these used 1.7 vCPU-hours."]}}